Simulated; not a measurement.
{"formula": "Zn3SnF8", "space_group": "Cm", "property": "refractive index and optical absorption", "method": {"name": "r²SCAN by independent particles, moved to HSE06's gap, without excitons, local fields, phonons or spin–orbit coupling", "program": "dft", "known_error": "In our tests on 54 crystals with direct gaps over 1.2 eV, it missed the refractive index measured below the gap by 3% on average, while Abbe numbers were about a quarter too high, and absorption near the edge was often only half the measured."}, "notes": ["The onsets rest on HSE06's gap, which is too narrow in such halides, and leave out excitons, which lower a real edge and so take back part of that error. In our tests on five, that gap lay from 1.5 eV under the measured edge of absorption to 0.3 above it.", "Coordinates of k are in the reciprocal axes of the conventional cell.", "The remaining notes are on the crystal's structure and ground state.", "The gap of a halide in r²SCAN is typically 25 to 35% too narrow, by our tests."], "structure": {"cell": {"a": 12.003, "b": 4.067, "c": 8.675, "beta": 118.45}, "sites": [["Zn", "2a", 0, 0, 0], ["Zn", "2a", 0.097, 0, 0.4686], ["Zn", "2a", 0.2735, 0, 0.9346], ["Sn", "2a", 0.3618, 0, 0.442], ["F", "2a", 0.0882, 0, 0.8658], ["F", "2a", 0.1112, 0, 0.2589], ["F", "2a", 0.2381, 0, 0.6892], ["F", "2a", 0.31, 0, 0.1824], ["F", "2a", 0.4692, 0, 0.9982], ["F", "2a", 0.5572, 0, 0.4784], ["F", "2a", 0.8195, 0, 0.9515], ["F", "2a", 0.9141, 0, 0.4002]], "relaxed_in": "r²SCAN", "starting_structure": "a calculated one from the Alexandria database"}, "values": {"refractive_index_at_long_wavelengths": 1.55, "electronic_permittivity": 2.39, "refractive_index_at_589_nm": 1.57, "refractive_index_at_589_nm_by_polarisation": {"at 10° from c": 1.55, "along b": 1.57, "at 18° from a": 1.59}, "birefringence_at_long_wavelengths": 0.037, "birefringence_at_589_nm": 0.043, "abbe_number": 36, "onset_of_direct_absorption_at_1_per_μm_eV": 5.5, "onset_above_band_gap_eV": 0.49, "onset_of_direct_absorption_at_10_per_μm_eV": 5.64, "direct_absorption_at_589_nm_per_μm": 0, "efficiency_of_an_ideal_solar_cell_0.5_μm_thick_by_direct_absorption_percent": 0.0}, "ground_state": {"method": "r²SCAN", "program": "dft", "energy_above_hull_meV_per_atom": 102, "magnetic_order": "none"}, "notes_on_the_results": {"notes": ["Every transition is moved up by 0.99 eV, which makes the least direct gap 5.50 eV, as in HSE06. The band gap in HSE06 is 5.01 eV, and without phonons nothing is absorbed between the two.", "The transition across r²SCAN's least direct gap, at the zone-boundary point k = (1, 0, 0), is allowed: its Kane energy 2|p|²/m is 1.85 eV, as a mean over polarisations.", "Some polarisation reaches 1 per μm at 5.50 eV, and at 5.80 eV all of them do, a spread of 0.30 eV. The first polarisation lies at 9° from a and the last at 18° from c, 89° apart.", "Up to 12 eV, the mean ε₂, smoothed by 0.1 eV, has peaks of 2.5 at 5.9 eV, 1.9 at 6.8 eV and 1.7 at 7.9 eV."]}, "run_times": {"this_property": ["HSE06 single point with band energies (12 atoms, 30 k-points, bands at 7 k-points): 41 s on 16 vCPUs (AMD EPYC).", "r²SCAN single point with independent-particle optics, 2 runs (12 atoms, 108 k-points): 28 s (1 k-point for the optics, 25 empty bands) and 4.5 min (39 empty bands, k·p interpolation between the k-points) on 4 vCPUs (AMD EPYC).", "Together these used 31 vCPU-minutes."]}}